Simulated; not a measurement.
{"formula": "Na3U2PuN6", "space_group": "C2/m", "property": "electric field gradients and quadrupole couplings", "method": {"name": "r²SCAN", "program": "dft", "known_error": "In our tests on 74 crystals, none a known magnet or with a U, 83 quadrupole couplings lay typically 10% from the measured ones, but small ones can be far off, and in four salts with nearly degenerate d orbitals Fe's Mössbauer splittings were mostly 1.6 to 3 times too large."}, "notes": ["The gradients are for atoms at rest. Vzz is the tensor's principal value of largest size. A coupling is the size of eQVzz/h, for the isotope's tabulated quadrupole moment Q (Stone, IAEA, INDC(NDS)-0833, 2021). A site's number counts its element's sites in the structure's order.", "Spin–orbit coupling is left out, which can move the gradients at and beside U and Pu. In our tests it moved some heavy elements' by next to nothing, and Bi's in Bi₂Se₃ by over half.", "The remaining notes are on the crystal's structure and ground state.", "A partly filled 5f shell has several states in r²SCAN, and a calculation can end in one that is up to 0.1 eV per atom above the lowest, with another gap and another ranking of the magnetic orders. In our tests against measurement, r²SCAN bound U₂N₃ too strongly, by 0.12 to 0.15 eV per atom, though it had UN's formation energy right.", "The ground state's moments on uranium and plutonium are the spins alone, without the orbital moments that spin–orbit coupling brings. The real moments on uranium and plutonium, and their order, may be quite different, or they may vanish.", "r²SCAN puts the filled 5f levels of uranium and plutonium too high and the empty ones too low, so the real gap may be much wider than r²SCAN's.", "r²SCAN can choose the wrong magnetic order, or give one to a crystal that really has none."], "caution": "Some of these results are doubtful; see the notes after them.", "structure": {"cell": {"a": 15.107, "b": 3.516, "c": 6.918, "beta": 102.25}, "sites": [["Na", "2a", 0, 0, 0], ["Na", "4i", 0.3321, 0, 0.6653], ["U", "4i", 0.3335, 0, 0.1687], ["Pu", "2c", 0, 0, 0.5], ["N", "4i", 0.1579, 0, 0.6285], ["N", "4i", 0.183, 0, 0.0459], ["N", "4i", 0.4792, 0, 0.2738]], "relaxed_in": "r²SCAN", "starting_structure": "a calculated one from the Alexandria database"}, "values": {"sites": {"Na1": {"Vzz_1e21_V_per_m2": 0.78, "asymmetry": 0.97, "isotope": "23Na", "quadrupole_coupling_size_MHz": 1.96, "highest_NQR_line_MHz": 1.13}, "Na2": {"Vzz_1e21_V_per_m2": -0.65, "asymmetry": 0.49, "isotope": "23Na", "quadrupole_coupling_size_MHz": 1.64, "highest_NQR_line_MHz": 0.852}, "U": {"Vzz_1e21_V_per_m2": null}, "Pu": {"Vzz_1e21_V_per_m2": null}, "N1": {"Vzz_1e21_V_per_m2": 1.52, "asymmetry": 0.27, "isotope": "14N", "quadrupole_coupling_size_MHz": 0.75, "highest_NQR_line_MHz": 0.613}, "N2": {"Vzz_1e21_V_per_m2": 1.64, "asymmetry": 0.21, "isotope": "14N", "quadrupole_coupling_size_MHz": 0.809, "highest_NQR_line_MHz": 0.649}, "N3": {"Vzz_1e21_V_per_m2": 1.91, "asymmetry": 0.15, "isotope": "14N", "quadrupole_coupling_size_MHz": 0.942, "highest_NQR_line_MHz": 0.742}}}, "ground_state": {"method": "r²SCAN", "program": "dft", "energy_above_hull_meV_per_atom": 0, "magnetic_order": "ferromagnetic"}, "notes_on_the_results": {"notes": ["In 10²¹ V/m², Vzz comes out as +81.9 (asymmetry 0.14) at U and +86.0 (asymmetry 0.25) at Pu. That isn't given as a value, since the f shell may be partly filled, and this calculation can't be relied on for which of its orbitals are filled.", "The gradients are those of the magnetic state, whose order, uneven filling of the orbitals or slight distortion can give a site a gradient or an asymmetry that the structure's symmetry forbids. Where it makes a site's atoms differ, the largest is given. Vzz runs from −0.77 to +0.78 at Na1, from −0.65 to −0.56 at Na2, from +79.1 to +81.9 at U, from +1.44 to +1.64 at N2 and from +1.84 to +1.91 at N3. An NQR line leaves out the hyperfine field of that order, which would split it.", "Where the asymmetry is near 1, Vzz's sign and axis say little.", "The remaining notes are on the crystal's structure and ground state.", "A distortion to a lower symmetry shifts atoms by up to 0.05 Å, which is averaged out in the structure that is given."]}, "run_times": {"this_property": ["r²SCAN single point with electric field gradients (48 atoms, 64 k-points, spin-polarised): 5.1 min on 16 vCPUs (AMD EPYC)."]}}